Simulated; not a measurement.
{"formula": "IrBe2", "space_group": "Cmcm", "property": "relaxed structure and formation energy", "method": {"name": "r²SCAN", "program": "our DFT code", "known_error": "On alloys and other crystals with few anions or none in our tests, it missed measured formation enthalpies by 0.05 eV per atom and volumes by 1.5% on average. Its competing phases and elements may have used any of our builds. Put on one zero, their energies agreed within 0.13 meV per atom in nine of ten, but about one magnetic run in fifty ended in another state."}, "notes": ["A learned potential took the relaxation's first steps, and DFT finished it. No distortion of lower symmetry was looked for, except any that an order of spins or orbitals brings, so the crystal may be unstable against one.", "The values with spin–orbit coupling rest on a further run, with no atom moved. All the others leave it out. In our tests on six compounds, our DFT code and VASP differed by 0.01 eV per atom on average in the coupling's effect on the formation energy.", "The hull is built from a list of measured and predicted phases of these elements, in the same method. Most of those were relaxed by a learned potential and then loosely by DFT, which in a few left the potential's cell as it was.", "In our tests the cohesive energies of 22 transition metals missed by 0.4 eV per atom on average, and a compound carries its elements' errors in proportion.", "The states at the Fermi level are averaged over about 0.1 eV.", "A label such as Be1 counts that element's sites, in the structure's order.", "The formation energy is relative to fcc Ir and hcp Be.", "Our list of phases has no other structure of this formula, so none was compared."], "values": {"formation_energy_eV_per_atom": -0.612, "energy_above_hull_meV_per_atom": 0, "cohesive_energy_eV_per_atom": 5.52, "band_gap_eV": 0.0, "states_at_fermi_level_per_eV_per_atom": 0.18, "unenhanced_sommerfeld_coefficient_mJ_per_K2_per_mol_of_atoms": 0.43, "density_g_per_cm3": 11.58, "volume_Å3_per_atom": 10.05, "magnetic_order": "none", "formation_energy_with_spin_orbit_eV_per_atom": -0.599, "band_gap_with_spin_orbit_eV": 0.0, "states_at_fermi_level_with_spin_orbit_per_eV_per_atom": 0.19, "dimensions_of_bonding": 3, "is_polar": false, "nearest_neighbours_Å": {"Be–Be": 2.33, "Ir–Be": 2.35}, "neighbours": {"Ir": "10 Be at 2.35 to 2.41 Å and 4 Ir (2 at 2.83 and 2 at 3.00 Å)", "Be1": "6 Ir (4 at 2.35 and 2 at 2.41 Å) and 4 Be (2 at 2.37 and 2 at 2.45 Å)", "Be2": "6 Be (4 at 2.33 and 2 at 2.45 Å) and 4 Ir (2 at 2.37 and 2 at 2.40 Å)"}, "lowest_mixture_of_other_formulas": [{"formula": "Ir3Be5", "space_group": "Cmmm", "share_of_atoms": 0.667, "formation_energy_eV_per_atom": -0.562, "structure_is_from": "Alexandria"}, {"formula": "IrBe3", "space_group": "C2/m", "share_of_atoms": 0.333, "formation_energy_eV_per_atom": -0.536, "structure_is_from": "our own calculations"}], "energy_above_that_mixture_meV_per_atom": -59}, "structure": {"cell": {"a": 2.832, "b": 11.689, "c": 3.644}, "sites": [["Ir", "4c", 0, 0.102, 0.25], ["Be", "4c", 0, 0.435, 0.25], ["Be", "4c", 0, 0.7641, 0.25]], "relaxed_in": "r²SCAN", "before_relaxation": {"source": "a calculated one from the Open Quantum Materials Database", "space_group": "Cmcm", "cell": {"a": 2.845, "b": 11.784, "c": 3.658}, "sites": [["Ir", "4c", 0, 0.1024, 0.25], ["Be", "4c", 0, 0.4351, 0.25], ["Be", "4c", 0, 0.7645, 0.25]]}}, "notes_on_the_results": {"notes": ["The relaxed crystal is itself among the listed phases, one from OQMD.", "No lower state came from starting with parallel spins."]}, "run_times": {"relaxation_and_ground_state": ["The learned potential PET-MAD, first guess at the structure, which DFT may not use (6 atoms): 14 s on 4 vCPUs (AMD EPYC).", "Our DFT code, r²SCAN single point, 5 runs (6 atoms): from 9 s (200 k-points, spin-polarised) to 17 s (1,512 k-points) on 4 vCPUs (Intel Xeon), summing to 59 s.", "Our DFT code, r²SCAN relaxation (6 atoms, 640 k-points, 5 steps): 16 s on 4 vCPUs (Intel Xeon).", "Our DFT code, r²SCAN single point with band energies (6 atoms, 864 k-points, bands at 561 k-points): 7 s on 16 vCPUs (Intel Xeon).", "Our DFT code, r²SCAN single point with density of states (6 atoms, 384 k-points, 3,072-point k-mesh for the density of states): 13 s on 4 vCPUs (Intel Xeon).", "Our DFT code, r²SCAN+SOC single point with density of states (6 atoms, 384 k-points, 3,072-point k-mesh for the density of states): 19 s on 16 vCPUs (Intel Xeon).", "Together these used 14 vCPU-minutes."]}}